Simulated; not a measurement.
{"material": "amorphous Si₀.₆Ta₀.₄O₁.₆N₀.₄ on monolayer MoTe₂", "family": "amorphous insulators on monolayer channels", "design": {"channel": "MoTe2", "host": "Si", "guest": "Ta", "share": 0.4, "nitrogen": 0.2}, "what": "one periodic stack of amorphous Si₀.₆Ta₀.₄O₁.₆N₀.₄ and monolayer MoTe₂, with two interfaces", "formula": "Mo12Ta20H8N20O84Si30Te24", "method": "A stack is periodic, with one perfect trigonal prismatic sheet of 12 formula units between the two faces of a film of the insulator. The film was melted and quenched alone by the learned potential PET-MAD, with every mass set to 25 u, and four hydrogens on each face, which extra anions balance (two H₂O in an oxide). Restraints kept it within 21 Å, the anions apart, and each hydrogen on an anion near its face. That potential, with D3's dispersion, laid the sheet on the film and set the stack's height. Then r²SCAN+rVV10 relaxed its atoms for up to about eight steps at Γ, and r²SCAN at one other k-point lined up the sheet and the film's middle by the potentials at their atoms. The insulator's edges are medians over 6 cells of the glass alone, which PET-MAD quenched and r²SCAN relaxed. They are from PBE0 with 1/ε∞ of exact exchange, in one snapshot of PET-MAD's zero-point and 300 K vibrations. The sheet is cut from the 2H crystal, as r²SCAN+rVV10 relaxes that. Its edges are the free sheet's in HSE06, each moved as spin–orbit coupling moves r²SCAN's. The code is our DFT code, but for the crystal, the spin–orbit shifts and the glass's ε∞, which are VASP's.", "check_against_measurements": {"summary": "This method failed its check, against 20 barriers for holes by photoemission on MoS₂ and WS₂ of one or more layers. A change of insulator was 1.31 eV off (root mean square), where 0.5 was allowed and predicting no change gives 1.28. The values were 1.0 eV off, and the worst, one each of TiO₂ and ZnO, 2.5 eV. Three changes of channel on silica were 0.95 eV off, against 0.57. Six conduction edges by internal photoemission were from 0.4 eV too low to 1.4 eV too high. These figures are from before hydrogen was tethered to the anions in the melt. The channel's gap, which the barrier for electrons subtracts, is unchecked, as are the density, the permittivity and the bonds.", "properties": {}}, "caveats": ["The barriers rest on the dipoles of the film's faces, which the potential and the assumed amount of hydrogen set, and the standard errors leave that out. The potential feels no long-range field, and nothing keeps a film unpolarised. So a stack's barriers are for the film's middle, between faces whose own can differ by 2 eV. An insulator that is grown on a sheet may meet it quite differently, and its screening of the sheet's gap isn't included.", "A stack has a gap if r²SCAN gives it over 0.3 eV at its one k-point. The others are averaged in, and the mean is unsound if they are the majority.", "By our own rule, a cell is partly crystallised if its cations' strongest Bragg peak is over half a perfect crystal's. Glassy ones have 0.15 to 0.4 of it, and some lie between.", "The hybrid's gaps of these glasses can miss those of real films by about 2 eV either way. Silica's is 9.9 eV against a measured 8.9 (Afanas'ev and Stesmans, 2000).", "The quick quench leaves defects in some films, such as molecules of water, or silicon with under four anions."], "against_photoemission": "This very pair wasn't compared. In the check's SiO₂ on multilayer MoTe₂, the insulator's conduction edge over the channel's valence edge is 0.28 eV below one group's measured value. Nitrogen moves the valence edge, and this design may miss by another amount.", "this_stack": {"electron_barrier_ev": 0.942, "hole_barrier_ev": 3.156, "r2scan_gap_at_one_k_point_ev": 1.316}, "mean_of_all_stacks": {"electron_barrier_ev": 0.957, "hole_barrier_ev": 3.138, "percent_with_a_gap": 93.75}, "partly_crystallised": false, "strongest_bragg_peak_of_the_cations": 0.191, "closest_pair_across_without_hydrogen": {"atoms": "Te–O", "angstrom": 3.12}, "hydrogens_on_no_anion": 0, "oxygens_with_two_or_more_hydrogens": 0, "silicons_with_under_four_anions": 0, "quench_ps": 13.8, "structure_from_learned_potential": {"lattice_angstrom": [[12.271, 0.0, 0.0], [-6.135, 10.627, 0.0], [0.0, 0.0, 28.47]], "sites_fractional": [["Mo", 0.1661, 0.6694, 0.0499], ["Te", 0.8344, 0.3361, 0.986], ["Te", 0.8311, 0.3355, 0.1126], ["Mo", 0.3324, 0.0027, 0.0489], ["Te", 0.0005, 0.6695, 0.9864], ["Te", 0.9987, 0.6684, 0.1126], ["Mo", 0.1665, 0.1697, 0.0495], ["Te", 0.8338, 0.8361, 0.9865], ["Te", 0.8328, 0.8358, 0.1125], ["Mo", 0.3323, 0.5019, 0.0498], ["Te", 0.9998, 0.1693, 0.9865], ["Te", 0.9996, 0.1682, 0.1131], ["Mo", 0.4993, 0.8366, 0.0494], ["Te", 0.1631, 0.4998, 0.988], ["Te", 0.166, 0.5022, 0.1129], ["Mo", 0.4994, 0.3373, 0.0482], ["Te", 0.1655, 0.0023, 0.9864], ["Te", 0.1668, 0.003, 0.1124], ["Mo", 0.667, 0.6695, 0.0494], ["Te", 0.3311, 0.3358, 0.9856], ["Te", 0.334, 0.3362, 0.1124], ["Mo", 0.8334, 0.0028, 0.0495], ["Te", 0.4998, 0.6691, 0.987], ["Te", 0.5, 0.6697, 0.1123], ["Mo", 0.667, 0.17, 0.0485], ["Te", 0.332, 0.8353, 0.9863], ["Te", 0.3334, 0.8371, 0.1125], ["Mo", 0.8329, 0.5023, 0.0491], ["Te", 0.4989, 0.1688, 0.9856], ["Te", 0.5007, 0.1715, 0.1105], ["Mo", 0.9999, 0.8359, 0.0497], ["Te", 0.6672, 0.5038, 0.9857], ["Te", 0.6661, 0.5024, 0.1119], ["Mo", 0.998, 0.3341, 0.0505], ["Te", 0.6665, 0.0021, 0.986], ["Te", 0.6663, 0.0037, 0.1121], ["O", 0.3139, 0.0035, 0.5441], ["Si", 0.9287, 0.9669, 0.4273], ["O", 0.6541, 0.1826, 0.4247], ["O", 0.374, 0.4821, 0.4702], ["Ta", 0.7898, 0.6891, 0.6474], ["Ta", 0.1421, 0.6915, 0.3722], ["N", 0.0867, 0.0875, 0.7764], ["O", 0.873, 0.3895, 0.8017], ["O", 0.9767, 0.2797, 0.5815], ["O", 0.1801, 0.5435, 0.354], ["O", 0.4868, 0.7012, 0.5864], ["Si", 0.3406, 0.4733, 0.8117], ["O", 0.5304, 0.2967, 0.5434], ["O", 0.7833, 0.9079, 0.4058], ["O", 0.575, 0.6903, 0.3998], ["Si", 0.9891, 0.8379, 0.3513], ["O", 0.2667, 0.7628, 0.8403], ["O", 0.3402, 0.6979, 0.6508], ["O", 0.9973, 0.6082, 0.5489], ["O", 0.4557, 0.5676, 0.7772], ["O", 0.4953, 0.1268, 0.2183], ["O", 0.9223, 0.4856, 0.7162], ["Ta", 0.5583, 0.3093, 0.6966], ["Ta", 0.9361, 0.2031, 0.2891], ["N", 0.1656, 0.3895, 0.4282], ["Si", 0.9812, 0.2523, 0.6362], ["O", 0.2934, 0.3864, 0.7161], ["N", 0.3901, 0.9989, 0.7781], ["N", 0.6799, 0.377, 0.7416], ["Si", 0.2212, 0.1137, 0.6168], ["Si", 0.0428, 0.664, 0.6023], ["O", 0.8745, 0.5962, 0.7838], ["O", 0.3485, 0.0594, 0.2921], ["O", 0.6026, 0.4014, 0.225], ["O", 0.295, 0.8602, 0.694], ["O", 0.2908, 0.2416, 0.4738], ["Si", 0.9129, 0.4729, 0.5241], ["Ta", 0.479, 0.9059, 0.3469], ["N", 0.4461, 0.0395, 0.3707], ["Ta", 0.6138, 0.8365, 0.4411], ["Ta", 0.6518, 0.3964, 0.5887], ["O", 0.7293, 0.5075, 0.3012], ["Si", 0.6108, 0.5797, 0.4069], ["O", 0.6188, 0.6666, 0.6571], ["Si", 0.8289, 0.6894, 0.7629], ["O", 0.9438, 0.8306, 0.7497], ["O", 0.2007, 0.6224, 0.7229], ["Si", 0.2994, 0.9283, 0.5917], ["O", 0.0844, 0.5797, 0.4286], ["O", 0.4048, 0.4969, 0.8655], ["Si", 0.9562, 0.2065, 0.3864], ["O", 0.5766, 0.8706, 0.6501], ["Ta", 0.5173, 0.5668, 0.6082], ["O", 0.744, 0.6178, 0.3824], ["Si", 0.851, 0.0125, 0.5135], ["N", 0.8337, 0.1085, 0.3507], ["O", 0.4548, 0.8061, 0.7307], ["O", 0.2884, 0.1918, 0.5707], ["O", 0.9153, 0.1616, 0.5041], ["O", 0.6811, 0.316, 0.6432], ["O", 0.3146, 0.6404, 0.9019], ["O", 0.0624, 0.5675, 0.6358], ["O", 0.1705, 0.1243, 0.8803], ["Si", 0.1874, 0.4198, 0.3659], ["O", 0.6861, 0.1005, 0.6078], ["O", 0.473, 0.3692, 0.3037], ["Ta", 0.3743, 0.1676, 0.513], ["O", 0.5253, 0.715, 0.4884], ["Si", 0.3996, 0.3502, 0.3534], ["Ta", 0.7898, 0.3433, 0.4236], ["O", 0.8303, 0.4538, 0.4747], ["O", 0.1702, 0.7963, 0.5957], ["O", 0.6691, 0.0441, 0.7107], ["O", 0.054, 0.2583, 0.24], ["O", 0.0717, 0.5397, 0.8616], ["Si", 0.0616, 0.4406, 0.4453], ["N", 0.0124, 0.4191, 0.504], ["Si", 0.2464, 0.3481, 0.4715], ["O", 0.292, 0.028, 0.6325], ["N", 0.1155, 0.3689, 0.6584], ["O", 0.5307, 0.3964, 0.6445], ["O", 0.5098, 0.4377, 0.3902], ["O", 0.5993, 0.2515, 0.2928], ["Ta", 0.2469, 0.2173, 0.7346], ["O", 0.9391, 0.6885, 0.6281], ["N", 0.9258, 0.3132, 0.4172], ["O", 0.8026, 0.4388, 0.3715], ["O", 0.1578, 0.3185, 0.518], ["O", 0.8818, 0.2787, 0.6657], ["O", 0.7959, 0.3981, 0.5608], ["Si", 0.6024, 0.3858, 0.2815], ["O", 0.8563, 0.8635, 0.6428], ["N", 0.0575, 0.2893, 0.3415], ["Si", 0.8162, 0.5681, 0.3482], ["O", 0.3225, 0.2003, 0.368], ["O", 0.3153, 0.0261, 0.8786], ["O", 0.9973, 0.1168, 0.415], ["Ta", 0.7002, 0.1676, 0.662], ["Si", 0.4548, 0.7939, 0.6165], ["N", 0.5278, 0.9224, 0.4194], ["O", 0.1811, 0.0002, 0.7218], ["Si", 0.5078, 0.5743, 0.4929], ["Si", 0.2466, 0.3574, 0.6613], ["Ta", 0.2818, 0.0281, 0.3549], ["O", 0.7784, 0.6346, 0.7095], ["O", 0.0188, 0.2599, 0.845], ["Ta", 0.0337, 0.4045, 0.8148], ["N", 0.2006, 0.8561, 0.3885], ["Si", 0.596, 0.8928, 0.7057], ["O", 0.5333, 0.0064, 0.2894], ["O", 0.5211, 0.13, 0.6857], ["Si", 0.9368, 0.9925, 0.6142], ["N", 0.7276, 0.6974, 0.7996], ["O", 0.3204, 0.7758, 0.3379], ["O", 0.5059, 0.5212, 0.5438], ["O", 0.351, 0.4564, 0.6259], ["Si", 0.5058, 0.0599, 0.4267], ["Ta", 0.2799, 0.9185, 0.8274], ["N", 0.2306, 0.5172, 0.8175], ["O", 0.4124, 0.8922, 0.5957], ["Ta", 0.6021, 0.7277, 0.7856], ["O", 0.3098, 0.4112, 0.3495], ["Si", 0.2254, 0.6185, 0.8564], ["N", 0.3988, 0.2143, 0.7321], ["O", 0.989, 0.8894, 0.4051], ["N", 0.6993, 0.5691, 0.595], ["O", 0.114, 0.9508, 0.3264], ["O", 0.8677, 0.8432, 0.3276], ["N", 0.9728, 0.6865, 0.3471], ["Si", 0.8292, 0.4568, 0.7617], ["Si", 0.0178, 0.2941, 0.5278], ["O", 0.5742, 0.8077, 0.8373], ["O", 0.7119, 0.9491, 0.4904], ["N", 0.274, 0.3147, 0.8006], ["Ta", 0.3552, 0.0281, 0.7169], ["O", 0.0741, 0.011, 0.6043], ["Si", 0.3212, 0.7446, 0.7014], ["Ta", 0.0628, 0.4808, 0.6931], ["N", 0.2186, 0.205, 0.6622], ["O", 0.6743, 0.8403, 0.7338], ["Si", 0.0751, 0.947, 0.7639], ["O", 0.9454, 0.1083, 0.6446], ["O", 0.0521, 0.3846, 0.751], ["N", 0.4369, 0.1062, 0.4659], ["O", 0.8521, 0.0247, 0.2711], ["O", 0.6087, 0.8594, 0.3298], ["O", 0.6216, 0.5727, 0.4636], ["Ta", 0.1279, 0.1896, 0.8322], ["O", 0.842, 0.2788, 0.2735], ["Ta", 0.7832, 0.9403, 0.3293], ["O", 0.8574, 0.979, 0.5671], ["O", 0.9235, 0.9543, 0.4834], ["O", 0.1251, 0.8933, 0.8071], ["Si", 0.4932, 0.1092, 0.2754], ["H", 0.1145, 0.2556, 0.2195], ["H", 0.7633, 0.2689, 0.2855], ["H", 0.4284, 0.0577, 0.2015], ["H", 0.5624, 0.3216, 0.2087], ["H", 0.4652, 0.4698, 0.8701], ["H", 0.2656, 0.0717, 0.8828], ["H", 0.5911, 0.8053, 0.87], ["H", 0.3546, 0.5891, 0.8988]]}, "structure_after_r2scan": {"lattice_angstrom": [[12.271, 0.0, 0.0], [-6.135, 10.627, 0.0], [0.0, 0.0, 28.47]], "sites_fractional": [["Mo", 0.1489, 0.6477, 0.0471], ["Te", 0.8156, 0.314, 0.983], ["Te", 0.8125, 0.3134, 0.111], ["Mo", 0.3118, 0.9791, 0.0465], ["Te", 0.9817, 0.6478, 0.9841], ["Te", 0.9804, 0.6464, 0.1097], ["Mo", 0.1493, 0.148, 0.0469], ["Te", 0.8151, 0.8144, 0.9835], ["Te", 0.815, 0.8145, 0.1113], ["Mo", 0.3129, 0.4789, 0.0474], ["Te", 0.9806, 0.1471, 0.9845], ["Te", 0.9809, 0.1461, 0.1102], ["Mo", 0.4802, 0.816, 0.047], ["Te", 0.1443, 0.4771, 0.985], ["Te", 0.1469, 0.4802, 0.1106], ["Mo", 0.4804, 0.3174, 0.0462], ["Te", 0.1458, 0.9798, 0.9838], ["Te", 0.1478, 0.981, 0.1103], ["Mo", 0.6515, 0.6489, 0.0475], ["Te", 0.3132, 0.3148, 0.983], ["Te", 0.3147, 0.3142, 0.1106], ["Mo", 0.8135, 0.9786, 0.0472], ["Te", 0.4836, 0.648, 0.9858], ["Te", 0.4816, 0.6482, 0.1098], ["Mo", 0.6505, 0.1486, 0.0464], ["Te", 0.3136, 0.8149, 0.9834], ["Te", 0.314, 0.815, 0.1104], ["Mo", 0.8138, 0.4786, 0.0466], ["Te", 0.4812, 0.1485, 0.9839], ["Te", 0.4807, 0.1487, 0.1072], ["Mo", 0.98, 0.8146, 0.0473], ["Te", 0.6489, 0.4823, 0.9833], ["Te", 0.6485, 0.4808, 0.1097], ["Mo", 0.9782, 0.3129, 0.0479], ["Te", 0.648, 0.9802, 0.9836], ["Te", 0.6477, 0.9816, 0.1101], ["O", 0.3216, 0.0089, 0.5439], ["Si", 0.934, 0.9723, 0.4285], ["O", 0.6569, 0.1851, 0.4248], ["O", 0.3776, 0.4873, 0.4701], ["Ta", 0.7956, 0.6937, 0.6476], ["Ta", 0.1459, 0.6977, 0.374], ["N", 0.0901, 0.0896, 0.7773], ["O", 0.8744, 0.389, 0.8004], ["O", 0.9769, 0.2795, 0.5823], ["O", 0.1859, 0.5501, 0.3562], ["O", 0.4926, 0.7056, 0.5867], ["Si", 0.3444, 0.4756, 0.8102], ["O", 0.5343, 0.2997, 0.5423], ["O", 0.7888, 0.9135, 0.4069], ["O", 0.5818, 0.6962, 0.4006], ["Si", 0.9959, 0.8449, 0.3527], ["O", 0.271, 0.7643, 0.8397], ["O", 0.3453, 0.7006, 0.6511], ["O", 0.9977, 0.6119, 0.5492], ["O", 0.4581, 0.5704, 0.7751], ["O", 0.5063, 0.1429, 0.2196], ["O", 0.9258, 0.4903, 0.7156], ["Ta", 0.5589, 0.3151, 0.6963], ["Ta", 0.9373, 0.2095, 0.2901], ["N", 0.1673, 0.3932, 0.4295], ["Si", 0.9829, 0.2557, 0.6373], ["O", 0.294, 0.3882, 0.7162], ["N", 0.3906, 0.9992, 0.778], ["N", 0.6829, 0.3773, 0.7405], ["Si", 0.2243, 0.1169, 0.6166], ["Si", 0.0475, 0.669, 0.6022], ["O", 0.8742, 0.5964, 0.7839], ["O", 0.3542, 0.0691, 0.2936], ["O", 0.6103, 0.4113, 0.2266], ["O", 0.3025, 0.8666, 0.692], ["O", 0.2933, 0.2465, 0.474], ["Si", 0.915, 0.4751, 0.5253], ["Ta", 0.4802, 0.909, 0.3457], ["N", 0.4491, 0.0423, 0.3715], ["Ta", 0.6182, 0.8417, 0.4417], ["Ta", 0.6542, 0.4002, 0.5886], ["O", 0.7348, 0.5157, 0.3027], ["Si", 0.6174, 0.5859, 0.408], ["O", 0.6231, 0.6684, 0.6573], ["Si", 0.8316, 0.6919, 0.763], ["O", 0.9483, 0.8327, 0.7502], ["O", 0.2037, 0.6295, 0.7232], ["Si", 0.3044, 0.9327, 0.5917], ["O", 0.0879, 0.5857, 0.4303], ["O", 0.4102, 0.4995, 0.8635], ["Si", 0.9625, 0.2121, 0.3882], ["O", 0.5808, 0.8741, 0.6507], ["Ta", 0.5204, 0.5689, 0.6087], ["O", 0.7512, 0.6236, 0.3843], ["Si", 0.8556, 0.0178, 0.5142], ["N", 0.8404, 0.1122, 0.3527], ["O", 0.4584, 0.8097, 0.7311], ["O", 0.2918, 0.1949, 0.5703], ["O", 0.9215, 0.1669, 0.504], ["O", 0.6824, 0.3216, 0.6434], ["O", 0.3133, 0.6383, 0.9018], ["O", 0.0677, 0.5728, 0.6354], ["O", 0.1757, 0.1278, 0.8798], ["Si", 0.1911, 0.4248, 0.3672], ["O", 0.6875, 0.1047, 0.6101], ["O", 0.4787, 0.3772, 0.3049], ["Ta", 0.3778, 0.1722, 0.5129], ["O", 0.5299, 0.7201, 0.4891], ["Si", 0.406, 0.3578, 0.3545], ["Ta", 0.792, 0.346, 0.4242], ["O", 0.8339, 0.4558, 0.4756], ["O", 0.1746, 0.8009, 0.5942], ["O", 0.6699, 0.0489, 0.7117], ["O", 0.0597, 0.2686, 0.243], ["O", 0.0739, 0.5427, 0.8598], ["Si", 0.0651, 0.4468, 0.4466], ["N", 0.0159, 0.4232, 0.5055], ["Si", 0.2496, 0.3532, 0.4726], ["O", 0.2944, 0.0314, 0.6321], ["N", 0.118, 0.3726, 0.6584], ["O", 0.53, 0.3988, 0.6421], ["O", 0.5162, 0.444, 0.3915], ["O", 0.6046, 0.2592, 0.2953], ["Ta", 0.2481, 0.2182, 0.7348], ["O", 0.9463, 0.6961, 0.6288], ["N", 0.9297, 0.319, 0.4181], ["O", 0.8086, 0.4441, 0.3722], ["O", 0.1635, 0.3255, 0.5198], ["O", 0.8849, 0.2843, 0.6668], ["O", 0.7992, 0.3986, 0.562], ["Si", 0.6082, 0.3935, 0.2827], ["O", 0.8596, 0.8677, 0.6433], ["N", 0.0614, 0.2949, 0.343], ["Si", 0.8223, 0.5738, 0.3495], ["O", 0.3301, 0.2083, 0.3696], ["O", 0.3216, 0.0302, 0.8793], ["O", 0.005, 0.1224, 0.4163], ["Ta", 0.7028, 0.1741, 0.6637], ["Si", 0.4595, 0.7972, 0.6168], ["N", 0.5313, 0.9263, 0.4191], ["O", 0.1849, 0.0039, 0.7225], ["Si", 0.511, 0.5789, 0.4936], ["Si", 0.2493, 0.3606, 0.6615], ["Ta", 0.2889, 0.0374, 0.3561], ["O", 0.7817, 0.6371, 0.7095], ["O", 0.0196, 0.2608, 0.8443], ["Ta", 0.0358, 0.406, 0.815], ["N", 0.2036, 0.8607, 0.3908], ["Si", 0.6001, 0.8975, 0.7063], ["O", 0.5351, 0.0129, 0.2899], ["O", 0.5234, 0.1368, 0.6856], ["Si", 0.9393, 0.9974, 0.6149], ["N", 0.728, 0.6999, 0.7984], ["O", 0.3196, 0.7827, 0.3363], ["O", 0.5074, 0.5231, 0.5441], ["O", 0.3537, 0.4626, 0.6267], ["Si", 0.5091, 0.0614, 0.4272], ["Ta", 0.2842, 0.9206, 0.8291], ["N", 0.2335, 0.5183, 0.8167], ["O", 0.4167, 0.8957, 0.5962], ["Ta", 0.603, 0.7311, 0.7854], ["O", 0.314, 0.4162, 0.351], ["Si", 0.2281, 0.6198, 0.8556], ["N", 0.401, 0.2172, 0.7322], ["O", 0.9954, 0.8956, 0.4065], ["N", 0.7051, 0.5744, 0.5946], ["O", 0.1218, 0.9576, 0.328], ["O", 0.8766, 0.8536, 0.3286], ["N", 0.978, 0.6933, 0.3482], ["Si", 0.8326, 0.4588, 0.7612], ["Si", 0.0221, 0.2986, 0.529], ["O", 0.5763, 0.8102, 0.8374], ["O", 0.7165, 0.9537, 0.4908], ["N", 0.2783, 0.3167, 0.7995], ["Ta", 0.3586, 0.0316, 0.7177], ["O", 0.0764, 0.0165, 0.6038], ["Si", 0.3257, 0.7497, 0.7012], ["Ta", 0.0679, 0.4861, 0.6934], ["N", 0.2237, 0.2095, 0.6617], ["O", 0.6793, 0.8454, 0.7339], ["Si", 0.0793, 0.9494, 0.7652], ["O", 0.9478, 0.1118, 0.6463], ["O", 0.0573, 0.391, 0.7506], ["N", 0.439, 0.1107, 0.4652], ["O", 0.8479, 0.0315, 0.2722], ["O", 0.6107, 0.8632, 0.3311], ["O", 0.6261, 0.5779, 0.4648], ["Ta", 0.1323, 0.1937, 0.8328], ["O", 0.8477, 0.291, 0.2769], ["Ta", 0.7863, 0.9446, 0.33], ["O", 0.8595, 0.9852, 0.5681], ["O", 0.9282, 0.9587, 0.4847], ["O", 0.1304, 0.8965, 0.8078], ["Si", 0.4983, 0.1184, 0.2758], ["H", 0.1383, 0.2816, 0.2309], ["H", 0.7663, 0.2795, 0.2864], ["H", 0.4482, 0.0783, 0.1986], ["H", 0.5728, 0.3339, 0.2088], ["H", 0.4621, 0.4629, 0.8699], ["H", 0.2719, 0.0754, 0.8836], ["H", 0.6075, 0.8227, 0.869], ["H", 0.3553, 0.5888, 0.8994]]}, "definitions": "The barrier for holes is the channel's valence edge less the insulator's, and that for electrons is the insulator's conduction edge less the channel's. By our own rule, the glass's valence edge passes over one filled level for every 20 anions, which in oxides usually puts it 0.2 to 0.7 eV under the highest, and with nitrogen can put it further. Its conduction edge passes over up to as many empty levels that are spread over fewer than ten atoms.", "run_times": ["r²SCAN and HSE06 on the channel in our DFT code, 2 runs (3 to 12 atoms): 17 to 235 s each on 16 vCPUs (AMD EPYC, Intel Xeon).", "melt, quench and vibrations of the glass with PET-MAD, 6 runs (105 atoms): 845 to 952 s each on 4 vCPUs (Intel Xeon).", "r²SCAN relaxation of the glass in our DFT code, 6 runs (105 atoms): 141 to 367 s each on 16 vCPUs (AMD EPYC, Intel Xeon).", "levels of the glass in our DFT code, once with HSE06 and twice with dielectric-dependent PBE0, 6 runs (105 atoms): 187 to 433 s each on 16 vCPUs (AMD EPYC, Intel Xeon).", "melt and quench of the film with PET-MAD, 16 runs (162 atoms): 2,442 to 3,248 s each on 4 vCPUs (AMD EPYC).", "relaxation of the sheet on the film with PET-MAD and D3, 16 runs (198 atoms): 333 to 951 s each on 4 vCPUs (AMD EPYC, Intel Xeon).", "r²SCAN+rVV10 relaxation of the stack in our DFT code, 16 runs (198 atoms): 106 to 210 s each on 16 vCPUs (AMD EPYC, Intel Xeon)."]}